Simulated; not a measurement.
{"formula": "C3H10ClNO3", "space_group": "P2_12_12_1", "property": "relaxed structure and formation energy", "method": {"name": "r²SCAN+rVV10", "program": "dft", "known_error": "On molecular and organic crystals with hydrogen in our tests, none with a Hubbard U, it put 14 formation energies 0.1 eV per atom below their measured enthalpies, and made volumes 5% too small, on average. Its competing phases and elements may have used any of our builds. Put on one zero, their energies agreed within 0.13 meV per atom in nine of ten, but about one magnetic run in fifty ended in another state."}, "notes": ["The hull is built from a list of measured and predicted phases of these elements, in the same method. Most of those were relaxed by a learned potential and then loosely by DFT, which in a few left the potential's cell as it was.", "The formation energy leaves out zero-point energy, which matters with so much hydrogen, and in our tests those of compounds rich in N–H bonds lay 0.06 to 0.19 eV per atom below their measured enthalpies.", "The cohesive energy is relative to free atoms, and not to free molecules.", "An organic compound can lie far above the hull and still keep, since its bonds change only over high barriers.", "The groups are judged by their atoms' distances, and leave out bonds to metals.", "A label such as C1 counts that element's sites, in the structure's order.", "The formation energy is relative to graphite, H₂ molecules, O₂ molecules, N₂ molecules and Cl₂ molecules.", "Our list of phases has no other structure of this formula, so none was compared.", "In a crystal of molecules, the gap in r²SCAN+rVV10 was typically 35 to 45% narrower than by G₀W₀ in our tests."], "structure": {"cell": {"a": 6.146, "b": 9.753, "c": 11.624}, "sites": [["C", "4a", 0.1263, 0.0215, 0.0157], ["C", "4a", 0.183, 0.0035, 0.4355], ["C", "4a", 0.1954, 0.1012, 0.1221], ["H", "4a", 0.0248, 0.4073, 0.1551], ["H", "4a", 0.0235, 0.3339, 0.5237], ["H", "4a", 0.0017, 0.0776, 0.9678], ["H", "4a", 0.028, 0.2139, 0.6952], ["H", "4a", 0.091, 0.3985, 0.3938], ["H", "4a", 0.0561, 0.1198, 0.178], ["H", "4a", 0.1518, 0.8253, 0.0874], ["H", "4a", 0.1684, 0.3494, 0.6987], ["H", "4a", 0.181, 0.9552, 0.6704], ["H", "4a", 0.2366, 0.8003, 0.5969], ["O", "4a", 0.1061, 0.8873, 0.393], ["O", "4a", 0.11, 0.1165, 0.4154], ["O", "4a", 0.1353, 0.2681, 0.6528], ["N", "4a", 0.0347, 0.8863, 0.048], ["Cl", "4a", 0.1987, 0.5616, 0.7486]], "relaxed_in": "r²SCAN+rVV10", "before_relaxation": {"source": "a measured one from the Crystallography Open Database", "space_group": "P2_12_12_1", "cell": {"a": 6.192, "b": 9.929, "c": 11.759}, "sites": [["C", "4a", 0.1297, 0.0198, 0.0131], ["C", "4a", 0.178, 0.008, 0.436], ["C", "4a", 0.1943, 0.102, 0.1168], ["H", "4a", 0.0033, 0.412, 0.1476], ["H", "4a", 0.0116, 0.3443, 0.5124], ["H", "4a", 0.0199, 0.0694, 0.9701], ["H", "4a", 0.05, 0.2271, 0.6882], ["H", "4a", 0.0676, 0.4003, 0.4021], ["H", "4a", 0.0699, 0.1167, 0.164], ["H", "4a", 0.1423, 0.8381, 0.0807], ["H", "4a", 0.159, 0.335, 0.693], ["H", "4a", 0.1979, 0.946, 0.6593], ["H", "4a", 0.2483, 0.8128, 0.5927], ["O", "4a", 0.1009, 0.8951, 0.3929], ["O", "4a", 0.1073, 0.1186, 0.4182], ["O", "4a", 0.1323, 0.2688, 0.6529], ["N", "4a", 0.0391, 0.8873, 0.0484], ["Cl", "4a", 0.1997, 0.5599, 0.7518]]}}, "values": {"formation_energy_eV_per_atom": -0.67, "energy_above_hull_meV_per_atom": 99, "cohesive_energy_eV_per_atom": 4.07, "band_gap_eV": 5.62, "gap_is_direct": false, "least_direct_gap_eV": 5.67, "density_g_per_cm3": 1.37, "volume_Å3_per_atom": 9.68, "magnetic_order": "none", "covalent_groups_of_non_metals_per_formula_unit": {"C3H8NO2": 1, "H2O": 1}, "dimensions_of_bonding": 0, "is_polar": false, "nearest_neighbours_Å": {"H–O": 0.98, "H–N": 1.03, "C–H": 1.09, "C–O": 1.21, "H–Cl": 2.04}, "neighbours": {"C1": "1 H at 1.09 Å, 1 N at 1.48 Å and 2 C at 1.52 Å", "C2": "2 O at 1.21 and 1.32 Å (125° apart) and 1 C at 1.52 Å", "C3": "3 H at 1.09 Å and 1 C at 1.52 Å", "H1, H4 and H8": "1 O at 0.98 to 1.00 Å, facing 1 Cl at 2.04 to 2.16 Å (O–H···Cl 161 to 177°)", "H2 and H7": "1 N at 1.04 Å, facing 1 O at 1.77 Å (N–H···O 172 to 176°)", "H3, H6, H9 and H10": "1 C at 1.09 Å", "H5": "1 N at 1.03 Å, facing 1 Cl at 2.16 Å (N–H···Cl 168°)", "O1": "1 H at 1.00 Å and 1 C at 1.32 Å", "O2": "1 C at 1.21 Å", "O3": "2 H at 0.98 Å (108° apart)", "N": "3 H (1 at 1.03 and 2 at 1.04 Å) and 1 C at 1.48 Å", "Cl": "1 H at 2.04 Å"}, "lowest_mixture_of_other_formulas": [{"formula": "H2O", "space_group": "R-3", "share_of_atoms": 0.5, "formation_energy_eV_per_atom": -1.067, "structure_is_from": "the Materials Project"}, {"formula": "NH4Cl", "space_group": "P-43m", "share_of_atoms": 0.333, "formation_energy_eV_per_atom": -0.706, "structure_is_from": "the Materials Project"}, {"formula": "C", "share_of_atoms": 0.167}], "energy_above_that_mixture_meV_per_atom": 99}, "measured": ["Measured at 150 K: a = 6.192 Å, b = 9.929 Å and c = 11.759 Å (Yamada et al., Acta Crystallographica E, 2008; COD 2218134). The relaxed volume is 3.6% smaller. In the measured cell, the relaxed fractional coordinates put every atom but H within 0.09 Å of its measured place, and every H within 0.21 Å. A measured place of H is often rough, above all where it was found with X-rays, which hardly see H and put it too near the atom that it is bonded to.", "Measured: volume 10.04 Å³/atom (150 K, diffraction)."], "notes_on_the_results": {"notes": ["DFT reaches this structure both by itself and after a learned potential has taken the relaxation's first steps. No distortion of lower symmetry was looked for, except any that an order of spins or orbitals brings, so the crystal may be unstable against one.", "The strongest bonds, judged by their lengths, form separate C₃H₈O₂N and H₂O groups and single Cl atoms, and the shortest contact between those is H–O at 1.77 Å. Between atoms other than H it is O–N at 2.80 Å.", "No moments survive from a start with parallel spins.", "The band gap is indirect, from the zone-boundary point k = (0.5, 0, 0) to Γ. The least direct gap lies at the zone-boundary point k = (0.5, 0, 0). Here k is in the reciprocal axes of the conventional cell."]}, "run_times": {"relaxation_and_ground_state": ["The learned potential PET-MAD, first guess at the structure, which DFT may not use (72 atoms): 56 s on 4 vCPUs (AMD EPYC).", "r²SCAN+rVV10 single point, 2 runs (72 atoms, spin-polarised): 16 s (12 k-points) and 33 s (16 k-points) on 16 vCPUs.", "r²SCAN+rVV10 relaxation, 3 runs (72 atoms): from 22 s (60 k-points, 2 steps) to 36 s (12 k-points, 12 steps) on 16 vCPUs (AMD EPYC), summing to 87 s.", "r²SCAN+rVV10 single point with band energies, 2 runs (72 atoms, 16 k-points): 33 s (bands at 16 k-points) and 70 s (bands at 54 k-points) on 16 vCPUs (Intel Xeon).", "Together these used 67 vCPU-minutes."]}}